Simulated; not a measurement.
{"step": "Al(CH3)2Cl* → Al(CH3)Cl* + CH3*", "covered_by": "F*, 14 in the cell, or 13.0 a nm²", "face": "RuAl(100)", "about": "Part of a network of reactions for the thermal atomic layer deposition of RuAl on itself. The slab was cut from the crystal at rev-vdW-DF2's lattice (a = 2.993 Å), and is 8.8 Å thick, with its lowest 57% of atoms held and Al outermost. In rev-vdW-DF2 it had the lowest surface energy of 8 endings of 5 low-index faces that aren't polar, each in its smallest cell, at chemical potentials midway between those of the film's equilibria with its two neighbouring solids. In rev-vdW-DF2's tests of this slab with Cl, CO and an adatom, a finer k-mesh than the energies' moved an energy of adsorption by up to 0.02 eV (0.9%), a wider cell (where the site was the same) by 0.02 eV (0.9%), and more held layers by 0.02 eV (1.2%), where the percentages are of those energies' mean size.", "method": "Plane-wave PAW DFT in our DFT code. rev-vdW-DF2 made the structures and vibrations, from starts that learned potentials proposed, and r²SCAN+rVV10, optB88-vdW and RPBE are single points on those structures. optB88-vdW is close kin to rev-vdW-DF2, so their agreement shows little. RPBE has no dispersion, so it binds large fragments too weakly, to the slab and to each other. A star marks what is adsorbed. Energies are electronic, with no zero-point energy unless they say so. PET-MAD ran with D3 dispersion. The slab is Al48Ru36, with its lowest 48 atoms held, in a cell of 1.07 nm² by 27.5 Å, with a dipole correction. Its k-mesh is 2×2 shifted for structures and 3×3 for energies, which are extrapolated from a Gaussian smearing of 0.2 eV. Each energy had a search for lower electronic states. rev-vdW-DF2's also tested for a magnet, and the other methods have spin only where it found one. In a bond or a structure the slab's atoms are marked (s) and the layer's (l), and z is from the slab's highest atom under the layer alone. Atoms count as bonded within 1.22 times the sum of their covalent radii plus 0.1 Å, and hollows of different stacking aren't told apart. Wavenumbers are with the slab held still, so by the reduced mass the stretch of a bond to one of its atoms is too low, by up to about half where that atom is much the lighter. The layer is held still too, so the stretch of a heavy atom's bond to one of its light atoms can be several times too low. The layer's copies are spectators, and whatever the equation names is added to them. Every structure has that same count, which stay whole on the slab but are arranged anew, and its energy is taken against the layer alone, as its own search arranged it, which needn't be the lowest way. What is added can squeeze the spectators into the rest of a small cell, which can cost more than on a wide face at this coverage. Only a metal atom that is added, bare or in a complex, may bond to spectators, and not if one of its ligands is their like. Any other bond to one counts as another species, and so as another step. Whether such a layer would form, or last at a process's temperature, isn't tested here. Each reactant and product is at its lowest found, in a cell of its own with the whole layer. But Al(CH3)2Cl* was sought by landing the free molecule, so a lower form may lie behind a barrier. A path may pass through such a form, and the values still count from the given one.", "the_layer_alone_in_rev-vdW-DF2": {"copies_by_their_bonds": {"F to 2 Al": 10, "F to 1 Al": 4}, "it_rebuilds_the_face": "It moves atoms of the slab by up to about 1.0 Å."}, "search": "The learned potential PET-MAD began 18 scans and 40 guesses with the bonds half made, tried tops in 80 further arrangements of the spectators, and refined the lowest. DFT tried 2 of its lowest paths, and a lower one may exist. Moves between sites, of the spectators too, are taken to be faster than the step.", "known_errors": ["Against 15 barriers of small molecules on Ru, Rh, Ir and NiAl, derived from measurements (three are those of functionals that match molecular beams, one of them RPBE), the mean absolute error was 0.41 eV (46% of the mean size) in rev-vdW-DF2, 0.50 (55%) in r²SCAN+rVV10, 0.35 (39%) in optB88-vdW and 0.16 (18%) in RPBE. On average rev-vdW-DF2 put the 7 from the gas 0.56 eV (77%) too low, the 5 splittings on the surface 0.29 eV (31%) too low and the 3 recombinations 0.28 eV (22%) too high. In rev-vdW-DF2, 29 differences between them of over 0.2 eV (0.87 on average) were 58% off, and 86% had the right sign. So rev-vdW-DF2 missed our pass mark (0.2 eV and 25%, with differences under 50% off and 85% right in sign). RPBE met it. Trends between faces are barely tested. No measured case had a halogen, a precursor or a large ligand, or was on Mo or a silicide.", "In all 26 whole reactions that were checked against tabulated enthalpies (of metal halides, carbonyls and RuO₄), all four methods put the way from the gaseous precursor to the film too far uphill, by a mean 1.6 to 1.9 eV a molecule (47% to 57% of the mean size). Their spread doesn't show this error, and how it's shared among the steps is unknown.", "That check is of clean faces. Among spectators only two values were checked, water's binding among O on Ru and CO's barrier to burning among O on Rh (with 0.44 of a layer, against the measured 0.5), and the mean absolute error was 0.18 eV (20% of the mean size) in rev-vdW-DF2, 0.33 (37%) in r²SCAN+rVV10, 0.18 (21%) in optB88-vdW and 0.27 (30%) in RPBE. These are too few for a pass.", "A lower arrangement may exist. A fragment that is no step's reactant has seldom had such a start.", "Of 161 random states and tops on covered faces, a search twice as long from another seed found one lower by over 0.1 eV for 29 (18%), by 1.12 eV at most, and only a higher one for 25. It found one for 1 of the 2 that had none.", "In 14 random cases with no spin in the narrower cells, VASP's r²SCAN+rVV10 gave the saddles' heights over their two ends within 0.008 eV of this program's on average (1.0% of their mean size), and 0.04 eV at worst."], "outcome": "The top is a saddle that was converged on DFT's forces, with a negative curvature along its mode. DFT relaxations from its two sides gave the structures before and after it. Those could stop at 0.05 eV/Å, so either may be a shelf and no true minimum.", "top_above_the_reactants_eV": {"covered": {"rev-vdW-DF2": 0.85, "r²SCAN+rVV10": 0.91, "optB88-vdW": 0.86, "RPBE": 0.82, "range": "0.09 eV, 10% of their mean size (0.06 eV without RPBE)"}, "clean": {"rev-vdW-DF2": 0.88, "r²SCAN+rVV10": 1.2, "optB88-vdW": 0.81, "RPBE": 0.79}}, "top_above_the_free_molecule_eV": {"covered": {"rev-vdW-DF2": -0.67, "r²SCAN+rVV10": -0.84, "optB88-vdW": -0.81, "RPBE": 0.56, "range": "1.40 eV, 194% of their mean size (0.17 eV without RPBE)", "signs": "differ, but only by RPBE's"}, "clean": {"rev-vdW-DF2": -0.9, "r²SCAN+rVV10": -0.75, "optB88-vdW": -0.98, "RPBE": -0.1}}, "rise_of_the_top_from_the_clean_face_eV": {"rev-vdW-DF2": 0.23, "r²SCAN+rVV10": -0.09, "optB88-vdW": 0.17, "RPBE": 0.66, "range": "0.75 eV, 261% of their mean size (0.32 eV without RPBE)", "signs": "differ"}, "rates": {"about": "By transition-state theory, at kT/h over the highest in free energy of the top and the two sides, with no tunnelling, diffusion or count of equivalent paths. Where two fragments meet, a constant is per site, and is to be multiplied by both coverages. The adsorbate's atoms vibrate harmonically on a rigid slab, with imaginary modes and those under 50 cm⁻¹ raised to that, which understates the entropy of what is loosely bound. They leave out the layer's own vibrations and the entropy of its arrangements. The products apart have no energy here, so no rise to them is counted.", "°C": [200, 300, 400], "forward": {"rev-vdW-DF2_zero_point_change_to_the_top_eV": 0.01, "rev-vdW-DF2_prefactor_over_the_top_at_300_°C_per_s": "8.4e+11", "log10_rate_constant_per_s": {"rev-vdW-DF2": [2.7, 4.3, 5.4], "r²SCAN+rVV10": [2.1, 3.8, 5.0], "optB88-vdW": [2.7, 4.3, 5.4], "RPBE": [3.1, 4.6, 5.7], "range": [1.0, 0.8, 0.7], "range_without_RPBE": [0.6, 0.5, 0.4]}}, "from_the_gas": {"about": "Of an ideal gas that is trapped at every collision, and then either leaves or takes this step, on 15 sites a nm². It assumes a free way to where the path begins, which may be a ready hole in the layer, so the real chance may be orders of magnitude lower.", "collisions_per_site_and_s_at_10_Pa": [8400.0, 7600.0, 7000.0], "log10_chance_per_collision_if_the_way_in_is_free": {"rev-vdW-DF2": [-0.1, -0.7, -1.3], "r²SCAN+rVV10": [0.0, 0.0, -0.3], "optB88-vdW": [0.0, -0.1, -0.4], "RPBE": [-12.7, -11.4, -10.5], "range": [12.7, 11.4, 10.2], "range_without_RPBE": [0.1, 0.7, 1.0]}}}, "in_rev-vdW-DF2": {"apart": {"Al(CH3)2Cl*": "Cl to 1 Al; Al to a spectator's F", "CH3*": "C to 1 Al"}, "along_the_path": {"before": {"eV_against_the_top_on_the_structures_mesh": -0.2, "parting_Al1–C6_Å": 2.44, "bonded": "C to 1 Al; Al to a spectator's F"}, "top": {"eV_against_the_top_on_the_structures_mesh": 0.0, "parting_Al1–C6_Å": 3.47, "bonded": "C to 1 Al; Al to a spectator's F"}, "after": {"eV_against_the_top_on_the_structures_mesh": -0.49, "parting_Al1–C6_Å": 4.02, "bonded": "C to 1 Al; Al to a spectator's F (×2)"}}, "at_the_top": {"bonds_to_the_slab_Å": {"C6–Al(s)": [2.01]}, "own_bonds_Å": {"Al1–C2": 1.92, "Al1–Cl10": 2.08}, "bader_charge_e": 0.23, "bader_charges_e": {"Al1": 2.34, "C2": -0.77, "C6": -0.7, "Cl10": -0.78}, "work_function_eV": {"the_layer_alone": 6.66, "with_it": 5.35}, "wavenumbers_cm-1": "33i 30 50 74 111 140 154 168 188 213 340 452 530 627 660 674 700 725 1146 1198 1395 1396 1403 1411 2925 2957 3003 3015 3031 3051", "to_the_nearest_spectators_Å": ["Al1–F(l) 1.74", "H9–F(l) 2.50", "H7–F(l) 2.55"], "structure_Å": "Al1 0.00 0.00 2.74; C2 -1.47 -0.96 3.53; H3 -1.43 -0.86 4.62; H4 -1.40 -2.02 3.27; H5 -2.44 -0.59 3.17; C6 -1.95 2.48 1.29; H7 -2.61 3.26 1.70; H8 -2.31 1.51 1.68; H9 -0.94 2.69 1.66; Cl10 1.68 0.75 3.70; Al(s) -1.96 2.46 -0.73; F(l) 0.10 0.27 1.02; F(l) 0.61 4.38 0.66; F(l) -3.89 5.15 0.57"}}, "notes": ["Al(CH3)2Cl* is bound differently on the clean face (Al to 4 Al and 1 Ru; C to 1 Al; Cl to 1 Al), so the two faces' values are of unlike states.", "The two faces' tops are bound in unlike ways, so their difference includes a change of path."], "doubts": ["The barrier to getting through the layer from the gas has no estimate here, and may be what limits this step.", "Some of these results are doubtful; see the notes after them."], "notes_on_the_results": {"doubts": ["Al(CH3)2Cl*, with the layer, moves an atom of the slab by about 0.93 Å, so it doesn't simply lie on the face as that was cut.", "In rev-vdW-DF2 1 of 6 starts of Al(CH3)2Cl* didn't stay as they were. The lowest of those moved an atom of the surface by 2.1 Å, 0.55 eV above the given state.", "CH3*, with the layer, moves an atom of the slab by about 0.96 Å, so it doesn't simply lie on the face as that was cut.", "The top, with the layer, moves an atom of the slab by about 0.84 Å, so it doesn't simply lie on the face as that was cut."]}, "run_times": ["a search for a fragment's layers with the learned potential PET-MAD (109 atoms): 2,915 s on 16 vCPUs (AMD EPYC).", "anneals by molecular dynamics, and relaxations with a learned potential, and not DFT (98 atoms): 119 s on one shared H100.", "relaxations with a learned potential, and not DFT (98 atoms): 1 s on one shared H100.", "rev-vdW-DF2 relaxation of a slab in our DFT code, 5 runs (98 atoms): 72 to 86 s each on 16 vCPUs (AMD EPYC).", "rev-vdW-DF2 single point on a slab in our DFT code, with a search for lower electronic states, 4 runs (98 to 108 atoms): 65 to 511 s each on 16 vCPUs (AMD EPYC, Intel Xeon).", "a search for a fragment's poses with the learned potential PET-MAD (94 atoms): 673 s on 16 vCPUs (AMD EPYC).", "a search for a step's saddles with the learned potential PET-MAD, 2 runs (94 to 108 atoms): 2,066 to 3,133 s each on 16 vCPUs (AMD EPYC, Intel Xeon).", "a search for a fragment's poses among spectators with the learned potential PET-MAD (108 atoms): 746 s on 16 vCPUs (AMD EPYC).", "rev-vdW-DF2 search for a saddle and its ends in our DFT code, with the learned potential PET-MAD choosing the steps (108 atoms): 2,071 s on 16 vCPUs (AMD EPYC).", "r²SCAN+rVV10 single point on a slab in our DFT code, with a search for lower electronic states, 2 runs (98 to 108 atoms): 108 to 254 s each on 16 vCPUs (AMD EPYC, Intel Xeon).", "optB88-vdW single point on a slab in our DFT code, with a search for lower electronic states, 2 runs (98 to 108 atoms): 55 to 117 s each on 16 vCPUs (AMD EPYC, Intel Xeon).", "RPBE single point on a slab in our DFT code, with a search for lower electronic states, 2 runs (98 to 108 atoms): 24 to 161 s each on 16 vCPUs (AMD EPYC, Intel Xeon).", "rev-vdW-DF2 force constants of an adsorbate by finite differences in our DFT code, 2 runs (108 atoms): 458 to 893 s each on 16 vCPUs (AMD EPYC, Intel Xeon)."]}